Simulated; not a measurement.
{"formula": "Hf", "space_group": "P6_3/mmc", "property": "Raman spectrum", "method": {"name": "harmonic modes at Γ, from force constants by perturbation theory in r²SCAN", "program": "The DFT code, with our own scripts for the modes and their symmetries", "known_error": "In our tests on 8 metals, half of 23 measured Raman lines were met within 2.1%, but three were 13 to 15% off."}, "notes": ["The lines' areas aren't calculated.", "The k-points can move a metal's low modes far: in our tests a denser mesh raised one by half in one metal, and made a large imaginary one real in another.", "The values leave out spin–orbit coupling."], "caution": "Some of these results are doubtful; see the notes after them.", "values": {"lines_allowed_by_symmetry": 1, "strongest_line_cm-1": 87, "strongest_line_percent_of_area": null, "strongest_line_efficiency_1e-9_per_cm_per_sr": null, "total_efficiency_1e-9_per_cm_per_sr": null, "lines": [{"frequency_cm-1": 87, "symmetry": "E2g"}], "optical_modes_by_where_symmetry_allows_them": {"Raman": "E2g", "neither Raman nor infrared": "B1g"}}, "structure": {"cell": {"a": 3.198, "c": 5.047}, "sites": [["Hf", "2c", "1/3", "2/3", 0.25]], "relaxed_in": "r²SCAN", "starting_structure": "a measured one from the Crystallography Open Database"}, "ground_state": {"method": "r²SCAN", "program": "dft", "energy_above_hull_meV_per_atom": 0, "magnetic_order": "none"}, "notes_on_the_results": {"notes": ["In r²SCAN the crystal has no gap, so any laser would be in resonance.", "A separate calculation of its harmonic spectrum, by frozen waves, found no imaginary mode at its own wavevectors.", "The remaining notes are on the crystal's structure and ground state.", "Learned potentials relaxed some other structures of this formula and put them higher, and DFT didn't calculate them, so one may still be lower."]}, "run_times": {"this_property": ["r²SCAN DFPT Γ-point phonons with their ground state (2 atoms, 5,733 k-points): 50 s on 16 vCPUs (AMD EPYC)."]}}